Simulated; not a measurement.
{"formula": "YbNiO3", "space_group": "P2_1/c", "property": "magnetic ground state among collinear orders", "method": {"name": "r²SCAN+U (U = 2.4 eV on Ni)", "program": "dft", "known_error": "On oxides and halides with a U in our tests, it told rightly whether a magnet has a net moment or is an antiferromagnet in 158 of 184, missed measured ordered moments by 0.3 μB on average, and gave an order to 10 of 11 that really have none."}, "notes": ["The moments are spins alone, and a site's is that within a sphere whose radius is about 0.4 of its atom's shortest bond.", "A label such as Ni1 counts that element's sites, in the structure's order.", "The values with spin–orbit coupling rest on a further run, with no atom moved and the spins started along c. All the others leave it out.", "r²SCAN binds trivalent Yb too weakly, by about 0.6 eV for each Yb atom beyond its usual error, and divalent YbCl₂ by 0.4, in our tests against measurement. It also puts Yb's filled 4f levels too high, which narrows the gap of a compound of divalent Yb or closes it.", "Beside the open 4f shell of trivalent Ce, Eu or Yb, the gap in r²SCAN+U usually opens at the 4f levels, and was 4 to 8 times too narrow in our tests on five oxides."], "caution": "Some of these results are doubtful; see the notes after them.", "values": {"magnetic_order": "ferrimagnetic", "kind_of_order_is_decided_in_this_method": true, "net_moment_μB_per_formula_unit": 0.0, "site_moments_μB": {"Yb": 0.93, "Ni1": -1.45, "Ni2": -0.71, "O1": 0.06, "O2": 0.06, "O3": 0.05}, "with_spin_orbit": {"sizes_of_spin_moments_μB": {"Yb": 0.86, "Ni": {"from": 0.72, "to": 1.45}}, "net_spin_moment_μB_per_formula_unit": 0.09}, "without_it_on_the_same_k_points": {"sizes_of_spin_moments_μB": {"Yb": 0.93, "Ni": {"from": 0.71, "to": 1.45}}, "net_spin_moment_μB_per_formula_unit": 0.0}, "list_of_orders": [{"order": "the ground state's order (spins opposed in none of the Yb–Yb pairs at 3.60 Å, none at 3.75 Å and all of the Ni1–Yb pairs at 2.96 Å)", "energy_meV_per_magnetic_atom": -7.1}, {"order": "spins opposed in half of the Yb–Yb pairs at 3.60 Å, half at 3.75 Å and 3/4 of the Ni1–Yb pairs at 2.96 Å", "energy_meV_per_magnetic_atom": -5.1}, {"order": "spins opposed in none of the Yb–Yb pairs at 3.60 Å, all at 3.75 Å and half of the Ni1–Yb pairs at 2.96 Å", "energy_meV_per_magnetic_atom": -3.5}, {"order": "parallel spins", "energy_meV_per_magnetic_atom": 0}]}, "structure": {"cell": {"a": 5.139, "b": 5.475, "c": 8.975, "beta": 124.86}, "sites": [["Yb", "4e", 0.2269, 0.0751, 0.7491], ["Ni", "2a", 0, 0, 0], ["Ni", "2d", 0.5, 0, 0.5], ["O", "4e", 0.1451, 0.1899, 0.4459], ["O", "4e", 0.2572, 0.7035, 0.4429], ["O", "4e", 0.3666, 0.0355, 0.2561]], "relaxed_in": "r²SCAN+U (U = 2.4 eV on Ni)", "starting_structure": "a measured one from the Crystallography Open Database"}, "ground_state": {"method": "r²SCAN+U", "program": "dft", "energy_above_hull_meV_per_atom": 5}, "notes_on_the_results": {"notes": ["By their coarse meshes of k-points, the list's energies can be several meV off.", "Spins are opposed in all of the Ni1–Yb pairs at 2.96 Å and in all of the Ni2–Yb pairs at 2.97 Å. The pairs of Ni spins that O bridges at over 140° are Ni–O–Ni at 3.68 Å (144°) and 3.75 Å (145 to 146°).", "This is the lowest state found from 52 collinear starts. The list's distances and energies, per Yb or Ni atom, are from rougher runs with fewer k-points, on the structure relaxed from parallel spins. With the two compared states relaxed and with the full k-points, this state lies 7.2 meV per Yb or Ni atom below parallel spins. The list leaves out further states, from −3.4 up.", "The electrons with a U may settle in several states, and this is the lowest that a search found in this cell."]}}